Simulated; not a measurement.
{"fragment": "Hf(N(CH3)2)2", "formula": "HfC4H12N2", "face": "HfSi(210)", "about": "Part of a network of reactions for the thermal atomic layer deposition of HfSi on itself. The slab was cut from the crystal at rev-vdW-DF2's lattice (a = 6.878, b = 3.778, c = 5.234 Å), and is 6.0 Å thick, with its lowest 42% of atoms held and Si outermost. In rev-vdW-DF2 it had the lowest surface energy of 39 endings of 9 low-index faces that aren't polar, each in its smallest cell, at chemical potentials midway between those of the film's equilibria with its two neighbouring solids. In rev-vdW-DF2's tests of this slab with Cl, CO and an adatom, a finer k-mesh than the energies' moved an energy of adsorption by up to 0.004 eV (0.2%), a wider cell (where the site was the same) by 0.009 eV (0.5%), and more held layers by 0.07 eV (4.1%), where the percentages are of those energies' mean size.", "method": "Plane-wave PAW DFT. rev-vdW-DF2 made the structures and vibrations, from starts that learned potentials proposed, and r²SCAN+rVV10, optB88-vdW and RPBE are single points on those structures. optB88-vdW is close kin to rev-vdW-DF2, so their agreement shows little, and RPBE has no dispersion, so it binds large fragments too weakly. A star marks what is adsorbed. Each fragment is alone in its cell on a clean face, where a film that grows is crowded and rough. Energies are electronic, with no zero-point energy unless they say so. The slab is Hf24Si24, with its lowest 20 atoms held, in a cell of 1.07 nm² by 25 Å, with a dipole correction. Its k-mesh is 2×2 shifted for structures and 3×3 for energies, which are extrapolated from a Gaussian smearing of 0.2 eV. Each energy had a search for lower electronic states. rev-vdW-DF2's also tested for a magnet, and the other methods have spin only where it found one. Free molecules and solids were relaxed in rev-vdW-DF2 too, in cells and meshes of their own, and each method has one cutoff for them and the slab. Atoms count as bonded within 1.22 times the sum of their covalent radii plus 0.1 Å, and hollows of different stacking aren't told apart. Wavenumbers are with the slab held still, so by the reduced mass the stretch of a bond to one of its atoms is too low, by up to about half where that atom is much the lighter.", "search": "The learned potential PET-MAD relaxed 112 starts, which were made by docking it at random sites. It then tried 96 changes to the lowest. Another learned potential relaxed 144 more starts. DFT relaxed 5 of the proposed structures.", "known_errors": ["Against 9 binding energies of H, O and small molecules on Ru, Rh and Ir, derived from measurements, the mean absolute error was 0.33 eV (29% of the mean size) in rev-vdW-DF2, 0.49 (43%) in r²SCAN+rVV10, 0.33 (29%) in optB88-vdW and 0.29 (25%) in RPBE. In rev-vdW-DF2, all of them were too strong. RPBE's error is mostly that of NH₃ and two alkanes, which it binds too weakly or not at all. In rev-vdW-DF2, 7 differences between them of over 0.2 eV (0.61 on average) were 25% off, and 100% had the right sign. So rev-vdW-DF2 missed our pass mark (0.2 eV and 25%, with differences under 50% off and 85% right in sign). Trends between faces are barely tested. No measured case had a halogen, a precursor or a large ligand, or was on Mo or a compound.", "In all 26 whole reactions that were checked against tabulated enthalpies (of metal halides, carbonyls and RuO₄), all four methods put the way from the gaseous precursor to the film too far uphill, by a mean 1.6 to 1.9 eV a molecule (47% to 57% of the mean size). Their spread doesn't show this error, and how it's shared among the steps is unknown.", "A random 75 early fragments were searched again, about three times as hard and from another seed. In rev-vdW-DF2 that found a state over 0.1 eV lower (3% of a mean formation energy) in 6 of them, by at most 0.8 eV. The larger ones among them had had about 50 to 65 starts on PET-MAD, where later ones have 112."], "formation_energy_eV": {"reaction": "Hf(solid) + 4 CH4(g) + 2 NH3(g) → Hf(N(CH3)2)2* + 5 H2(g)", "rev-vdW-DF2": 1.32, "r²SCAN+rVV10": 1.63, "optB88-vdW": 1.17, "RPBE": 3.59, "range": "2.42 eV, 126% of their mean size (0.46 eV without RPBE)", "signs": "agree"}, "in_rev-vdW-DF2": {"bonded": "Hf to 4 Hf and 2 Si; N to 1 Hf (×2)", "bonds_to_the_slab_Å": {"Hf1–Si(s)": [2.53, 2.77], "Hf1–Hf(s)": [3.04, 3.17, 3.35, 3.77], "N6–Hf(s)": [2.37], "N15–Hf(s)": [2.42]}, "own_bonds_Å": {"Hf1–N6": 2.19, "C2–N6": 1.47, "Hf1–C7": 2.68, "N6–C7": 1.47, "Hf1–N15": 2.14, "C11–N15": 1.47, "Hf1–C16": 2.7, "N15–C16": 1.47}, "bader_charge_e": 0.12, "bader_charges_e": {"Hf1": 1.46, "C2": 0.31, "N6": -1.21, "C7": 0.25, "C11": 0.31, "N15": -1.21, "C16": 0.27}, "work_function_eV": {"clean": 4.4, "with_it": 3.11}, "d_band_centre_of_the_bonded_atoms_when_clean_eV": 1.42, "largest_move_of_a_slab_atom_Å": 0.36, "wavenumbers_cm-1": "55 68 76 78 120 135 146 147 148 175 188 212 222 244 251 264 272 346 366 478 481 869 876 1033 1036 1054 1055 1104 1108 1111 1115 1188 1197 1361 1367 1384 1386 1405 1409 1420 1424 1439 1447 1465 1470 2667 2713 2853 2862 2868 2874 2913 2916 2919 2923 2996 3001", "poses_and_their_eV_above_it_on_the_structures_mesh": [["Hf to 4 Hf and 2 Si; N to 1 Hf (×2)", 0.0], ["Hf to 4 Hf and 2 Si; N to 1 Hf", 0.17], ["Hf to 3 Hf and 1 Si; N to 1 Hf (×2)", 0.21]], "structure_Å": "Hf1 0.00 0.00 1.45; C2 -0.18 2.93 2.97; H3 -0.83 3.81 3.12; H4 0.77 3.28 2.55; H5 0.01 2.49 3.97; N6 -0.80 1.95 2.07; C7 -1.95 1.32 2.72; H8 -2.21 0.34 2.24; H9 -1.76 1.14 3.80; H10 -2.89 1.90 2.61; C11 1.18 -2.84 2.76; H12 0.48 -3.48 2.20; H13 2.15 -3.38 2.83; H14 0.78 -2.71 3.78; N15 1.34 -1.55 2.08; C16 2.19 -0.66 2.88; H17 2.09 0.41 2.54; H18 3.27 -0.85 2.74; H19 1.94 -0.72 3.96; Si(s) -0.30 0.06 -1.06; Hf(s) -2.97 0.10 -0.88; Hf(s) 2.11 1.26 -0.84; Hf(s) -0.83 2.57 -0.22; Hf(s) 1.54 -1.97 -0.29; Si(s) -1.25 -2.04 0.06"}, "run_times": ["a search for a fragment's poses with the learned potential PET-MAD (67 atoms): 796 s on 16 vCPUs (Intel Xeon).", "relaxations with a learned potential, and not DFT (67 atoms): 20 s on one shared H100.", "rev-vdW-DF2 relaxation of a slab, 6 runs (48 to 67 atoms): 69 to 585 s each on 16 vCPUs (AMD EPYC, Intel Xeon).", "rev-vdW-DF2 single point on a slab, with a search for lower electronic states, 3 runs (48 to 67 atoms): 46 to 1,877 s each on 16 vCPUs (AMD EPYC, Intel Xeon).", "r²SCAN+rVV10 single point on a slab, with a search for lower electronic states, 2 runs (48 to 67 atoms): 94 to 170 s each on 16 vCPUs (AMD EPYC, Intel Xeon).", "optB88-vdW single point on a slab, with a search for lower electronic states, 2 runs (48 to 67 atoms): 44 to 55 s each on 16 vCPUs (AMD EPYC, Intel Xeon).", "RPBE single point on a slab, with a search for lower electronic states, 2 runs (48 to 67 atoms): 33 to 76 s each on 16 vCPUs (AMD EPYC, Intel Xeon).", "rev-vdW-DF2 force constants of an adsorbate by finite differences in the DFT code, 4 runs (67 atoms): 290 to 1,166 s each on 16 vCPUs (AMD EPYC, Intel Xeon)."]}